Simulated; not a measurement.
{"title": "On fluorinated monoclinic HfO₂(-111), with 18.3 F per nm², one Hf atom takes 1 HCOO in exchange for the surface's halide", "sort": "ligand exchange", "process": "A model of a step in thermal atomic layer etching. Materials and reagents are varied systematically, so this pair needn't be a known or workable etch.", "surface": "fluorinated monoclinic HfO₂(-111), with 18.3 F per nm². The reacting atom is one of the top Hf atoms, chosen for its bonds to F. As prepared it has 5 F and 3 O as neighbours, of which 1 F is terminal. But the starting surface here is a rebuilt form that a search found, 1.19 eV below the prepared one in r²SCAN+rVV10, in which the Hf atom has already come out onto the surface, 6.3 Å from its site, and has 6 F as neighbours. An O and an F have also traded sites 8 Å from that atom, which gives 0.2 eV of that gain.", "notation": "Each energy is that of its equation's right side less the left, so it's negative where energy is released. What isn't in square brackets is a gas.", "series": [{"series": "On fluorides and fluorinated surfaces, a metal atom takes 1 HCOO in exchange for the surface's halide", "what_changes": "the surface", "here": "fluorinated monoclinic HfO₂(-111), with 18.3 F per nm²"}, {"series": "On surfaces of HfO₂ that end in a halide, a metal atom takes 1 HCOO in exchange for the surface's halide", "what_changes": "the face or the site", "here": "fluorinated monoclinic HfO₂(-111), with 18.3 F per nm²"}, {"series": "On fluorinated monoclinic HfO₂(-111), with 18.3 F per nm², one Hf atom takes 1 of an anionic ligand in exchange for the surface's halide", "what_changes": "the ligand", "here": "HCOO"}, {"series": "On fluorinated monoclinic HfO₂(-111), with 18.3 F per nm², one Hf atom takes one HCOO after another", "what_changes": "their number", "here": 1}], "method": {"slab": "The slab was cut from the bulk crystal, with 3 trilayers, of which the lowest is held. Some of the top layer's O were each exchanged for two F, at places that were sought with the learned potential PET-MAD and ranked in r²SCAN+rVV10. That layer is an oxyfluoride, with about a quarter of the F below the surface. Its back has the same ending, which is held too. For this record DFT relaxed all but the 48 held atoms of the slab's 132 (Hf₃₆O₄₈F₄₈), in a periodic cell of 11.87 by 12.09 Å at 114° (1.31 nm²) that is 30 Å high.", "dft": "Plane-wave PAW DFT in our DFT code, with a cutoff of 570 eV (around which the plane waves fade out), the Γ point alone, Gaussian smearing of 0.02 eV and a dipole correction. Each gas is one molecule in a box, at the same cutoff. Structures were converged on r²SCAN+rVV10's own forces, to 0.03 eV/Å unless a doubt says otherwise, by our optimiser, in which a learned potential only chooses the next point. Each energy is then a single point with a search for lower electronic states, magnetic ones included. The values in HSE06-D3(BJ), rev-vdW-DF2, RPBE and ωB97M-V are such single points on r²SCAN+rVV10's structures, and not those methods' own minima or saddles. RPBE has no dispersion term, so can put a state that dispersion binds, as it does a large adsorbed molecule, far too high. The values on a finer k-mesh are single points on the same structures.", "search": "Each changed surface was searched with the potential PET-MAD-S 1.6, learned from r²SCAN without spin, with D3(BJ) added, in 624 to 816 relaxations from random starts, short hot dynamics, ligands placed anew and hops of anions. Only forms in which every ligand is whole and bonded to the reacting atom, and no other metal atom has moved by over 1.6 Å, were counted. Those counts include a deeper search, from new starts and with more moves of anions, for the starting surface, the surface with 1 HCOO on its Hf atom and 1 F fewer and the surface without its Hf atom and 4 F. The prepared surface stays the start unless DFT puts another form over 0.1 eV lower. For the surface with 1 HCOO on its Hf atom and 1 F fewer, DFT also relaxed a form that was found from another start, or on the matching slab of Zr. A further search began from a form of the state before that DFT had relaxed. More starts were then made from these states' forms and their relatives' (with other ligands, or more or fewer, on this slab or a like one), and most were first relaxed and ranked with a second learned potential. Such a start led DFT to the given form of [the starting surface], [the surface with 1 HCOO on its Hf atom and 1 F fewer] and [the surface without its Hf atom and 4 F]. This record's counts and times leave out that ranking, and the starts that weren't kept. Molecules' shapes and spins were searched with the learned potential OrbMol-v2. DFT relaxed the lowest one or few of each, and its own lowest is given. A lower form may exist."}, "known_errors": ["This sort missed our check against the temperatures at which chlorosilanes and TiCl₄ begin to etch fluoride powders, which tests only an order. Over 17 cases, the energy of an atom's whole removal from one flat face in r²SCAN+rVV10 put 28 of 38 like pairs (74%) in the measured order, where the mark was 75% and chance gives 50%. Those cases rest on seven slabs, and no other ligand or sort of surface was tested.", "A search with twice the effort and another seed led DFT to a form of one of the changed surfaces over 0.1 eV lower in 11 of 46 repeated cases (by up to 1.33 eV). Those repeats were made without any deeper search. On halides, slabs with 1.5 to 2.1 times the atoms changed 12 cases' energies by 0.076 eV on average (2.1% of their mean size), and by at most 0.22. VASP, on the same structures and where it found the same total moments, changed 26 cases' energies by 0.035 eV on average (1.3% of their mean size), and by at most 0.18. A finer k-mesh changed 24 cases' energies by 0.007 eV on average (0.2% of their mean size), and by at most 0.08.", "With two or more ligands on the atom, one search alone can miss a far lower form. ", "Molecules and crystals passed our check of the changes between like cases, against measured or tabulated enthalpies, which include the vibrations that these energies lack. r²SCAN+rVV10's mean errors, with their shares of the enthalpies' mean size, were 0.17 eV (5%) for 19 sublimations of halides, 0.10 eV (9%) for 13 gaseous dimers and adducts, 0.31 eV (33%) for 9 gas reactions that each exchange two to four F for Cl (half of it from InF₃ alone) and 0.33 eV (35%) for 4 reactions that form gaseous acetylacetonates. In the first two groups its values mostly lie above the enthalpies. On r²SCAN+rVV10's structures the four shares were 4, 8, 50 and 52% in HSE06-D3(BJ); 11, 10, 39 and 46% in rev-vdW-DF2; 43, 42, 41 and 53% in RPBE; 4, 5, 35 and 24% in ωB97M-V.", "Energies are electronic ones, extrapolated to no smearing, with no zero-point, thermal or entropy terms and no spin–orbit coupling. They hold for this slab and coverage, and the slab's size wasn't varied for this case.", "These are differences between minima. No barrier was calculated, nor any decomposition of the ligands, and each gas is the one written molecule, though some would condense or form larger ones."], "doubts": ["Some of these results are doubtful; see the notes after them."], "values": [{"quantity": "energy to take up the last ligand from its acid", "definition": "[the starting surface] + HCOOH → [the surface with 1 HCOO on its Hf atom and 1 F fewer] + HF", "eV": {"r²SCAN+rVV10": -0.56, "HSE06-D3(BJ)": -0.48, "rev-vdW-DF2": -0.25, "RPBE": 0.88, "ωB97M-V": -0.63, "r²SCAN+rVV10 on a finer k-mesh": -0.57}, "agreement": "The 4 methods with dispersion agree on the sign, and span 0.38 eV, or 68% of r²SCAN+rVV10's value. RPBE, without dispersion, has the opposite sign to r²SCAN+rVV10."}, {"quantity": "energy for the atom to leave with its ligands", "definition": "[the surface with 1 HCOO on its Hf atom and 1 F fewer] → [the surface without its Hf atom and 4 F] + HfF₃(HCOO)", "eV": {"r²SCAN+rVV10": 3.52, "HSE06-D3(BJ)": 3.27, "rev-vdW-DF2": 2.7, "RPBE": 0.55, "ωB97M-V": 3.66, "r²SCAN+rVV10 on a finer k-mesh": 3.52}, "agreement": "The 4 methods with dispersion agree on the sign, and span 0.96 eV, or 27% of r²SCAN+rVV10's value. RPBE, without dispersion, has the same sign as r²SCAN+rVV10."}, {"quantity": "energy for the atom to leave as its plain halide", "definition": "[the starting surface] → [the surface without its Hf atom and 4 F] + HfF₄", "eV": {"r²SCAN+rVV10": 2.78, "HSE06-D3(BJ)": 2.59, "rev-vdW-DF2": 2.19, "RPBE": 1.03, "ωB97M-V": 2.87, "r²SCAN+rVV10 on a finer k-mesh": 2.78}, "agreement": "The 4 methods with dispersion agree on the sign, and span 0.68 eV, or 24% of r²SCAN+rVV10's value. RPBE, without dispersion, has the same sign as r²SCAN+rVV10."}, {"quantity": "energy of the whole removal from this site", "definition": "[the starting surface] + HCOOH → [the surface without its Hf atom and 4 F] + HfF₃(HCOO) + HF", "eV": {"r²SCAN+rVV10": 2.96, "HSE06-D3(BJ)": 2.79, "rev-vdW-DF2": 2.45, "RPBE": 1.43, "ωB97M-V": 3.02, "r²SCAN+rVV10 on a finer k-mesh": 2.96}, "agreement": "The 4 methods with dispersion agree on the sign, and span 0.57 eV, or 19% of r²SCAN+rVV10's value. RPBE, without dispersion, has the same sign as r²SCAN+rVV10."}], "notes": ["With 1 HCOO, 1 of the surface's own O has changed site. That state's energy includes this, on which the methods can differ much.", "With 1 HCOO, the Hf atom has moved 6.6 Å from its place in the rebuilt surface."], "states": {"about": "All of these are r²SCAN+rVV10's, unless a key names another method. An atom's number is its place in the cell, and a bonded neighbour is any atom within about 1.3 times the sum of the covalent radii. A slab's gap and edges are those of the whole thin slab at its k-points, surface states and underside included, so they aren't the material's own. Where a molecule has no bound empty level, its LUMO is a state of its box. The dipole is the whole cell's, and is positive where its positive end is on top. Numbers differ from state to state. Positions are those of the reacting atom, its ligands and their bonded neighbours, or of the atoms around a vacancy, with the vacuum along +z.", "each": [{"state": "the starting surface", "formula": "Hf₃₆O₄₈F₄₈", "other_starts_relaxed_by_dft_lie_higher_by_eV": [0.22, 0.35, 0.62, 0.67, 0.68, 0.76, 0.77, 0.9, 1.19], "bonded_neighbours_Å": {"Hf112": "F127 1.88, F131 1.89, F95 1.89, F125 2.19, F130 2.20, F128 2.22"}, "bonds_that_tie_it_to_the_surface_Å": {"Hf112": [2.19, 2.2, 2.22]}, "bader_charges_e": {"Hf112": 2.85}, "gap_eV": {"r²SCAN+rVV10": 5.09, "HSE06-D3(BJ)": 6.27}, "band_edges_from_the_vacuum_eV": {"r²SCAN+rVV10": {"highest_filled": -9.91, "lowest_empty": -4.83}, "HSE06-D3(BJ)": {"highest_filled": -10.78, "lowest_empty": -4.51}}, "dipole_e_Å": -0.24, "positions_Å": "F95 0.26 -3.77 18.75; Hf112 -0.50 -2.18 18.07; F125 -1.22 -0.74 16.59; F127 -1.98 -1.86 19.19; F128 0.85 -2.43 16.33; F130 -1.84 -3.41 16.84; F131 0.70 -0.86 18.68"}, {"state": "the surface with 1 HCOO on its Hf atom and 1 F fewer", "formula": "Hf₃₆CHO₅₀F₄₇", "other_starts_relaxed_by_dft_lie_higher_by_eV": [0.32, 0.7, 0.77, 0.78, 0.8, 1.02, 1.43, 1.45, 1.48, 1.5], "bonded_neighbours_Å": {"Hf112": "F100 1.88, F129 1.88, F131 2.04, F124 2.18, F127 2.18, O132 2.10"}, "bonds_that_tie_it_to_the_surface_Å": {"Hf112": [2.04, 2.18, 2.18]}, "ligands'_bonds_to_metal_atoms_Å": ["HCOO: O132–Hf112 2.10, O134–Hf98 2.57, O134–Hf107 2.21"], "rise_from_its_starting_place_Å": -0.08, "bader_charges_e": {"Hf112": 2.86, "O132": -1.25, "O134": -1.28, "sum over the ligands": -0.66}, "gap_eV": {"r²SCAN+rVV10": 5.05, "HSE06-D3(BJ)": 6.23}, "band_edges_from_the_vacuum_eV": {"r²SCAN+rVV10": {"highest_filled": -9.41, "lowest_empty": -4.37}, "HSE06-D3(BJ)": {"highest_filled": -10.3, "lowest_empty": -4.07}}, "dipole_e_Å": 0.04, "positions_Å": "Hf98 -4.19 5.39 14.20; F100 -5.07 0.33 19.06; Hf107 -4.42 2.01 14.53; Hf112 -5.91 1.63 17.99; F124 -6.66 3.06 16.54; F127 -4.54 1.07 16.38; F129 -7.12 2.35 19.22; F131 -7.18 0.39 16.97; O132 -4.43 3.12 18.14; C133 -3.86 3.80 17.25; O134 -3.95 3.58 16.01; H135 -3.26 4.66 17.57"}, {"state": "HCOOH", "formula": "CH₂O₂", "bonded_neighbours_Å": {"H1": "O2 0.97"}, "bader_charges_e": {"H1": 0.59, "O4": -1.21}}, {"state": "HF", "formula": "HF", "bonded_neighbours_Å": {"H1": "F2 0.92"}, "bader_charges_e": {"H1": 0.72, "F2": -0.72}}, {"state": "the surface without its Hf atom and 4 F", "formula": "Hf₃₅O₄₈F₄₄", "other_starts_relaxed_by_dft_lie_higher_by_eV": [0.29, 0.32, 0.35, 0.35, 0.69, 0.93, 1.0, 1.0, 1.02, 1.18], "bonded_neighbours_Å": {"F124": "Hf105 1.89", "F126": "Hf111 1.89", "F121": "Hf103 1.89", "Hf105": "F124 1.89, F100 2.22, O93 2.11, O110 2.14, O88 2.18, O86 2.21, O80 2.23", "F123": "Hf106 1.90", "Hf112": "F127 1.87, F116 2.10, F99 2.22, F113 2.43, O85 2.05, O110 2.12, O88 2.14", "Hf106": "F123 1.90, F119 2.18, O89 2.10, O108 2.12, O85 2.14, O91 2.23, O79 2.27"}, "gap_eV": {"r²SCAN+rVV10": 5.04, "HSE06-D3(BJ)": 6.23}, "dipole_e_Å": -0.01, "positions_Å": "Hf105 -3.50 9.35 14.50; Hf106 2.61 13.06 14.53; Hf112 -0.61 10.79 15.18; F121 -6.46 10.78 16.63; F123 2.82 12.85 16.41; F124 -3.72 9.42 16.38; F126 -7.11 7.24 16.94"}, {"state": "HfF₃(HCOO)", "formula": "HfCHO₂F₃", "bonded_neighbours_Å": {"Hf1": "F4 1.88, F3 1.88, F2 1.89, O7 2.16, O5 2.23, C6 2.55"}, "bader_charges_e": {"Hf1": 2.77, "F2": -0.7, "F3": -0.69, "F4": -0.69, "O5": -1.24, "O7": -1.24}, "homo_lumo_gap_eV": {"r²SCAN+rVV10": 6.25, "HSE06-D3(BJ)": 7.67}, "positions_Å": "Hf1 8.18 7.81 8.89; F2 9.12 6.20 8.58; F3 6.64 7.23 9.80; F4 9.35 8.78 10.00; O5 7.20 9.62 8.04; C6 7.53 9.23 6.88; O7 8.17 8.14 6.75; H8 7.26 9.82 6.00"}, {"state": "HfF₄", "formula": "HfF₄", "bonded_neighbours_Å": {"Hf1": "F5 1.89, F2 1.89, F4 1.89, F3 1.89"}, "bader_charges_e": {"Hf1": 2.78, "F5": -0.69}}]}, "notes_on_the_results": {"doubts": ["In the surface with 1 HCOO on its Hf atom and 1 F fewer, 5 atoms that lay over 6 Å from the site have moved by over 0.9 Å, so its energy includes a wider rearrangement, and may depend on the cell."]}, "run_times": ["r²SCAN+rVV10 relaxation in our DFT code, with the learned potential PET-MAD choosing the steps, 37 runs (127 to 135 atoms): 49 to 263 s each on 16 vCPUs (AMD EPYC, AMD EPYC 9755, Intel Xeon, Intel Xeon 6975P-C).", "r²SCAN+rVV10 single point in our DFT code, with a search for lower electronic states, 41 runs (127 to 135 atoms): 107 to 1,360 s each on 16 vCPUs (AMD EPYC, AMD EPYC 9755, Intel Xeon).", "search for low forms with the learned potential PET-MAD and D3(BJ), 9 runs (127 to 135 atoms): 1,210 to 7,821 s each on 16 vCPUs (AMD EPYC, Intel Xeon).", "search for low forms with the learned potential PET-MAD and D3(BJ), 2 runs (132 atoms): 2,645 to 3,143 s each on 32 vCPUs (AMD EPYC).", "rev-vdW-DF2 single point in our DFT code, with a search for lower electronic states, 4 runs (127 to 135 atoms): 71 to 196 s each on 16 vCPUs (AMD EPYC, AMD EPYC 9755).", "RPBE single point in our DFT code, with a search for lower electronic states, 4 runs (127 to 135 atoms): 51 to 153 s each on 16 vCPUs (AMD EPYC, AMD EPYC 9755).", "HSE06-D3(BJ) single point in our DFT code, with a search for lower electronic states, 4 runs (127 to 135 atoms): 23 to 28 s each on one H100.", "ωB97M-V single point in our DFT code, with a search for lower electronic states, 4 runs (127 to 135 atoms): 56 to 86 s each on one H100.", "search for a molecule's low forms with the learned potential OrbMol-v2, 4 runs (2 to 8 atoms): 11 to 18 s each on 8 vCPUs (AMD EPYC, Intel Xeon).", "r²SCAN+rVV10 relaxation of a molecule in our DFT code, with the learned potential OrbMol-v2 choosing the steps, 4 runs (2 to 8 atoms): 12 to 39 s each on 16 vCPUs (AMD EPYC).", "r²SCAN+rVV10 single point of a molecule in our DFT code, with a search for lower electronic states, 8 runs (2 to 8 atoms): 27 to 99 s each on 8 vCPUs (AMD EPYC).", "rev-vdW-DF2 single point of a molecule in our DFT code, with a search for lower electronic states, 4 runs (2 to 8 atoms): 18 to 60 s each on 8 vCPUs (AMD EPYC).", "RPBE single point of a molecule in our DFT code, with a search for lower electronic states, 4 runs (2 to 8 atoms): 9 to 43 s each on 8 vCPUs (AMD EPYC).", "HSE06-D3(BJ) single point of a molecule in our DFT code, with a search for lower electronic states, 2 runs (2 to 5 atoms): 19 to 28 s each on 8 vCPUs (AMD EPYC).", "ωB97M-V single point of a molecule in our DFT code, with a search for lower electronic states, 2 runs (2 to 5 atoms): 66 to 72 s each on 8 vCPUs (AMD EPYC).", "HSE06-D3(BJ) single point of a molecule in our DFT code, with a search for lower electronic states, 2 runs (5 to 8 atoms): 11 to 17 s each on one H200.", "ωB97M-V single point of a molecule in our DFT code, with a search for lower electronic states (8 atoms): 22 s on one H200.", "ωB97M-V single point of a molecule in our DFT code, with a search for lower electronic states (5 atoms): 17 s on one H100."]}